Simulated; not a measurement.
{"formula": "Cs2RbAu3Bi2", "space_group": "R-3m", "property": "relaxed structure and formation energy", "method": {"name": "r²SCAN+rVV10", "program": "dft"}, "notes": ["A learned potential took the relaxation's first steps, and DFT finished it. No distortion of lower symmetry was looked for, except any that an order of spins or orbitals brings, so the crystal may be unstable against one.", "The values with spin–orbit coupling rest on a further run, with no atom moved. All the others leave it out. In our tests on four compounds of Pb, formation energies lay 0.12 eV per atom below measured enthalpies on average without the coupling, and 0.03 below with it.", "The hull is built from a list of measured and predicted phases of these elements, in the same method. Most of those were relaxed by a learned potential and then loosely by DFT, which in a few left the potential's cell as it was.", "In our tests the cohesive energies of 22 transition metals missed by 0.4 eV per atom on average, and a compound carries its elements' errors in proportion.", "Without spin–orbit coupling, which lowers free atoms of Tl, Pb, Bi and Po, the cohesive energy is too high.", "The formation energy is relative to bcc Cs, bcc Rb, fcc Au and rhombohedral Bi.", "Our list of phases has no other structure of this formula, so none was compared.", "Without spin–orbit coupling, the gap in r²SCAN+rVV10 of a compound of Pb, Bi or Po can be far wider than the real one, as it is in PbTe and Bi₂Te₃.", "With spin–orbit coupling a gap in r²SCAN+rVV10 is usually too narrow, so it needn't be nearer the real one than the gap without."], "structure": {"cell": {"a": 6.666, "c": 22.511}, "sites": [["Cs", "6c", 0, 0, 0.4196], ["Rb", "3a", 0, 0, 0], ["Au", "9d", 0.5, 0, 0.5], ["Bi", "6c", 0, 0, 0.2537]], "relaxed_in": "r²SCAN+rVV10", "before_relaxation": {"source": "a calculated one from the Open Quantum Materials Database", "space_group": "R-3m", "cell": {"a": 6.817, "c": 22.722}, "sites": [["Cs", "6c", 0, 0, 0.4189], ["Rb", "3a", 0, 0, 0], ["Au", "9d", 0.5, 0, 0.5], ["Bi", "6c", 0, 0, 0.2531]]}}, "values": {"formation_energy_eV_per_atom": -0.412, "energy_above_hull_meV_per_atom": 31, "cohesive_energy_eV_per_atom": 2.78, "band_gap_eV": 1.27, "gap_is_direct": false, "least_direct_gap_eV": 1.61, "density_g_per_cm3": 7.82, "volume_Å3_per_atom": 36.09, "magnetic_order": "none", "formation_energy_with_spin_orbit_eV_per_atom": -0.376, "band_gap_with_spin_orbit_eV": 1.07, "least_direct_gap_with_spin_orbit_eV": 1.58, "dimensions_of_bonding": 3, "is_polar": false, "nearest_neighbours_Å": {"Au–Bi": 2.75, "Cs–Cs": 3.62, "Rb–Au": 4.22}, "neighbours": {"Cs": "1 Cs at 3.62 Å, 4 Bi (1 at 3.73 and 3 at 3.85 Å), 6 Au at 3.79 Å and 3 Rb at 4.31 Å", "Rb": "6 Au at 4.22 Å, 6 Bi at 4.25 Å and 6 Cs at 4.31 Å", "Au": "2 Bi at 2.75 Å (180° apart), 4 Au at 3.33 Å, 4 Cs at 3.79 Å and 2 Rb at 4.22 Å", "Bi": "3 Au at 2.75 Å, 4 Cs (1 at 3.73 and 3 at 3.85 Å) and 3 Rb at 4.25 Å"}, "lowest_mixture_of_other_formulas": [{"formula": "Cs3Au3Bi2", "space_group": "R-3m", "share_of_atoms": 0.5, "formation_energy_eV_per_atom": -0.449, "structure_is_from": "OQMD"}, {"formula": "CsRb2Au3Bi2", "space_group": "R-3m", "share_of_atoms": 0.5, "formation_energy_eV_per_atom": -0.435, "structure_is_from": "OQMD"}], "energy_above_that_mixture_meV_per_atom": 31}, "notes_on_the_results": {"notes": ["No moments survive from a start with parallel spins.", "The band gap is indirect, from a point near k = (0.19, 0.4, 1) to the zone-boundary point k = (0, 0, 1.5). The least direct gap lies at the zone-boundary point k = (0, 0.5, 1). Here k is in the reciprocal axes of the conventional cell."], "on_the_method": {"known_error": "On compounds with a large volume per atom in our tests, it missed measured formation enthalpies by 0.06 eV per atom and volumes by 1.7% on average. Its competing phases and elements may have used any of our builds. Put on one zero, their energies agreed within 0.13 meV per atom in nine of ten, but about one magnetic run in fifty ended in another state."}}, "run_times": {"relaxation_and_ground_state": ["The learned potential PET-MAD, first guess at the structure, which DFT may not use (8 atoms): 10 s on 4 vCPUs (AMD EPYC).", "r²SCAN+rVV10 single point, 2 runs (8 atoms): 6 s (25 k-points) and 9 s (36 k-points, spin-polarised) on 4 vCPUs (AMD EPYC).", "r²SCAN+rVV10 relaxation (8 atoms, 36 k-points, 6 steps): 15 s on 4 vCPUs (AMD EPYC).", "r²SCAN+rVV10 relaxation (8 atoms, 196 k-points, 4 steps): 15 s on 16 vCPUs (Intel Xeon).", "r²SCAN+rVV10 single point with band energies, 3 runs (8 atoms, 36 k-points): from 8 s (bands at 18 k-points) to 13 s (bands at 40 k-points) on 4 vCPUs (AMD EPYC), summing to 29 s.", "r²SCAN+rVV10+SOC single point with band energies, 2 runs (8 atoms, 25 k-points): 7 s (bands at 10 k-points) and 8 s (with a search for the band edges over many further k-points) on 16 vCPUs (Intel Xeon).", "Together these used 13 vCPU-minutes."]}}